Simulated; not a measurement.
{"formula": "Ti11Co4Pd9", "space_group": "Cmmm", "property": "electric field gradients and quadrupole couplings", "method": {"name": "r²SCAN", "program": "our DFT code", "known_error": "In our tests on 74 crystals, none a known magnet or with a U, 83 quadrupole couplings lay typically 10% from the measured ones, but small ones can be far off, and in four salts with nearly degenerate d orbitals Fe's Mössbauer splittings were mostly 1.6 to 3 times too large."}, "notes": ["The gradients are for atoms at rest. Vzz is the tensor's principal value of largest size. A coupling is the size of eQVzz/h, for the isotope's tabulated quadrupole moment Q (Stone, IAEA, INDC(NDS)-0833, 2021). A site's number counts its element's sites in the structure's order.", "The gradients are those of the magnetic state, whose order, uneven filling of the orbitals or slight distortion can give a site a gradient or an asymmetry that the structure's symmetry forbids. Where it makes a site's atoms differ, the largest is given. An NQR line leaves out the hyperfine field of that order, which would split it.", "The remaining notes are on the crystal's structure and ground state.", "r²SCAN puts the magnetic metals Cr, Fe and Co too low in energy beside many of their compounds, so one that has been made can seem unstable, most of all where that element is among its competing phases.", "r²SCAN can give a metal moments that are too large, or that the real one lacks, and can choose the wrong order."], "caution": "Some of these results are doubtful; see the notes after them.", "structure": {"cell": {"a": 13.059, "b": 18.744, "c": 2.864}, "sites": [["Ti", "2a", 0, 0, 0], ["Ti", "4g", 0.3089, 0, 0], ["Ti", "4i", 0, 0.1517, 0], ["Ti", "4i", 0, 0.3663, 0], ["Ti", "8p", 0.2475, 0.1716, 0], ["Co", "8q", 0.1462, 0.3978, 0.5], ["Pd", "2c", 0.5, 0, 0.5], ["Pd", "8q", 0.1063, 0.2542, 0.5], ["Pd", "8q", 0.1482, 0.0739, 0.5]], "relaxed_in": "r²SCAN", "starting_structure": "a calculated one from the Alexandria database"}, "values": {"sites": {"Ti1": {"Vzz_1e21_V_per_m2": 1.25, "asymmetry": 0.95, "isotope": "49Ti", "quadrupole_coupling_size_MHz": 7.45, "highest_NQR_line_MHz": 1.44}, "Ti2": {"Vzz_1e21_V_per_m2": 2.94, "asymmetry": 0.86, "isotope": "49Ti", "quadrupole_coupling_size_MHz": 17.5, "highest_NQR_line_MHz": 3.46}, "Ti3": {"Vzz_1e21_V_per_m2": 0.27, "asymmetry": 0.71, "isotope": "49Ti", "quadrupole_coupling_size_MHz": 1.6, "highest_NQR_line_MHz": 0.325}, "Ti4": {"Vzz_1e21_V_per_m2": 2.29, "asymmetry": 0.96, "isotope": "49Ti", "quadrupole_coupling_size_MHz": 13.7, "highest_NQR_line_MHz": 2.63}, "Ti5": {"Vzz_1e21_V_per_m2": 0.86, "asymmetry": 0.86, "isotope": "49Ti", "quadrupole_coupling_size_MHz": 5.13, "highest_NQR_line_MHz": 1.01}, "Co": {"Vzz_1e21_V_per_m2": 4.52, "asymmetry": 0.52, "Vzz_axis": "along c", "isotope": "59Co", "quadrupole_coupling_size_MHz": 45.9, "highest_NQR_line_MHz": 9.57}, "Pd1": {"Vzz_1e21_V_per_m2": 5.15, "asymmetry": 0.04, "isotope": "105Pd", "quadrupole_coupling_size_MHz": 82.1, "highest_NQR_line_MHz": 24.6}, "Pd2": {"Vzz_1e21_V_per_m2": 1.44, "asymmetry": 0.52, "isotope": "105Pd", "quadrupole_coupling_size_MHz": 23.0, "highest_NQR_line_MHz": 6.59}, "Pd3": {"Vzz_1e21_V_per_m2": -5.6, "asymmetry": 0.17, "isotope": "105Pd", "quadrupole_coupling_size_MHz": 89.4, "highest_NQR_line_MHz": 26.7}}}, "ground_state": {"method": "r²SCAN", "program": "our DFT code", "energy_above_hull_meV_per_atom": 43, "magnetic_order": "ferromagnetic", "kind_of_order_is_decided_in_this_method": false}, "notes_on_the_results": {"notes": ["By Löwdin's projections, Co's d orbitals hold 7.92 electrons, and dxy + dx²−y² − (dxz + dyz)/2 − dz² is +0.05, with z along the axis of Vzz. These counts move charge from anions to cations, so they compare only between sites with like neighbours, and to about 0.03 electron. A positive imbalance makes Vzz more positive, but uneven p orbitals, which aren't counted, often outweigh it.", "The gradient at Pd1, Pd2 and Pd3 is what is left of large parts that cancel. In our repeats of gradients over 0.3 × 10²¹ V/m² that passed our other checks, our DFT code's and VASP's sizes differed by over a quarter at 3 of 36 sites of Pd and 12 of 55 of Pt.", "At Ti1, Ti2, Ti3, Ti4, Ti5, Pd1, Pd2 and Pd3, a coarser mesh of k-points may change the gradient by up to a quarter, or by 0.04 × 10²¹ V/m² where it is small.", "Where the asymmetry is near 1, Vzz's sign and axis say little.", "The remaining notes are on the crystal's structure and ground state.", "The magnetic order is undecided, since the lowest states are too close to rank with confidence."]}, "run_times": {"this_property": ["Our DFT code, r²SCAN single point with electric field gradients, 2 runs (24 atoms, spin-polarised): 5.0 min (264 k-points) and 7.5 min (550 k-points) on 16 vCPUs (Intel Xeon).", "Our DFT code, r²SCAN single point (24 atoms, 264 k-points, spin-polarised): 5.0 min on 16 vCPUs (Intel Xeon).", "Together these used 4.7 vCPU-hours."]}}